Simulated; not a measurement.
{"formula": "Zr2CuAuGa2", "space_group": "P3m1", "property": "orbital make-up of the electronic states", "method": {"name": "r²SCAN, with Löwdin's projections of the states", "program": "our DFT code", "known_error": "In our tests on 61 crystals, our DFT code and VASP agreed within 0.05 eV on a centre and 1 point on a share nine times in ten, but another choice of orbitals often changes a share by 10 to 60% of itself, and typically moves a centre by 0.1 eV, or by 0.3 for an early metal's d and 0.7 for a metal's p."}, "notes": ["Our DFT code projects the states on free atoms' orbitals, made orthogonal by Löwdin's method, and our own script averages over energy, so counts and shares are approximate.", "A shell's centre is the mean energy of the middle 80% of its filled states, over all its element's atoms, and its marks are the means around their 10% and 90% points. Its count includes its share of the bonds, so a formally empty shell has one too.", "Energies are from the Fermi level, and states are counted down to −12 eV, or −17 for Zr 4d, Ga 4s and Ga 4p. A shell may have gaps between its marks, so its centre is a mean and needn't be a level. Weight in a distant band can pull a mark far out, and the centre too.", "Densities of states are of both spins, and are converged to about 5%, except beside narrow peaks and in dips. Those at the Fermi level are averaged over about 0.1 eV, so beside a steep edge they take in its tail.", "The rest of the states lies in shells that aren't named, such as most elements' outer s, or in no orbital, as between the atoms. Most metals' empty p shells aren't projected on, so their neighbours' counts and shares take in part of that weight.", "These states are calculated without spin–orbit coupling, which would split Au 5d."], "structure": {"cell": {"a": 4.269, "c": 6.684}, "sites": [["Zr", "1a", 0, 0, 0], ["Zr", "1a", 0, 0, 0.4867], ["Cu", "1b", "1/3", "2/3", 0.2049], ["Au", "1b", "1/3", "2/3", 0.79], ["Ga", "1c", "2/3", "1/3", 0.2677], ["Ga", "1c", "2/3", "1/3", 0.7027]], "relaxed_in": "r²SCAN", "starting_structure": "a calculated one from the Open Quantum Materials Database"}, "values": {"filled_shells": {"Zr 4d": {"electrons_per_atom": 3.1, "centre_eV": -2.28, "lower_mark_eV": -6.3, "upper_mark_eV": -0.5}, "Cu 3d": {"electrons_per_atom": 9.6, "centre_eV": -3.41, "lower_mark_eV": -4.2, "upper_mark_eV": -2.5}, "Au 5d": {"electrons_per_atom": 9.4, "centre_eV": -5.64, "lower_mark_eV": -6.5, "upper_mark_eV": -4.1}, "Ga 4s": {"electrons_per_atom": 1.2, "centre_eV": -6.98, "lower_mark_eV": -9.0, "upper_mark_eV": -2.7}, "Ga 4p": {"electrons_per_atom": 2.6, "centre_eV": -2.88, "lower_mark_eV": -6.5, "upper_mark_eV": -0.8}}, "states_at_the_fermi_level_per_eV_per_atom": 0.27, "mean_states_per_eV_per_atom_in_ranges_from_the_fermi_level": {"−1.5 to 0 eV": 0.59, "−0.3 to 0 eV": 0.14, "0 to 0.3 eV": 0.39, "0 to 1.5 eV": 0.47}, "shares_at_the_fermi_level_percent": {"Zr 4d": 72, "Ga 4p": 12, "Cu 3d": 5, "Au 5d": 5, "Ga 4s": 1, "the rest": 5}, "states_at_the_fermi_level_per_eV_per_atom_of_its_element": {"Zr 4d": 0.59, "Cu 3d": 0.088, "Au 5d": 0.078, "Ga 4s": 0.005, "Ga 4p": 0.1}}, "ground_state": {"method": "r²SCAN", "program": "our DFT code", "energy_above_hull_meV_per_atom": 7, "magnetic_order": "none"}, "notes_on_the_results": {"notes": ["Within 1.5 eV of the Fermi level the density of states, per eV and atom and averaged over about 0.1 eV, is highest (0.97) at −1.25 eV. It stays above half of that from −1.93 to −0.38 eV, which reaches beyond those 1.5 eV. Within 1.5 eV of the Fermi level it is lowest (0.11) at −0.20 eV."]}, "run_times": {"this_property": ["Our DFT code, r²SCAN single point with density of states (6 atoms, 600 k-points, 3,240-point k-mesh for the density of states): 22 s on 16 vCPUs (AMD EPYC)."]}}